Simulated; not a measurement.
{"formula": "Rb4AuO4", "space_group": "I4/m", "property": "Bader charges", "method": {"name": "r²SCAN, with Bader's analysis of the density", "program": "our DFT code", "known_error": "In our tests on over 100 crystals, our DFT code's and VASP's mean charges of an element differed by 0.01 e in the median, and by about 0.3 e at most, in perchlorates, where our DFT code's match a calculation with all the electrons."}, "notes": ["A Bader charge is not an oxidation state: in a salt it's usually smaller, and in an alloy it also counts how the atoms share the space.", "Our own script averages the atoms' charges, and gives any maximum of the density on a bond between two like atoms of a non-metal or metalloid to those atoms.", "The values leave out spin–orbit coupling.", "The remaining notes are on the crystal's structure and ground state.", "The ground state's two gaps alone don't show whether spin–orbit coupling has inverted the bands.", "r²SCAN can choose the wrong magnetic order, or give one to a crystal that really has none."], "caution": "The crystal's structure or ground state is in some doubt; see the notes after the results.", "structure": {"cell": {"a": 8.155, "c": 5.706}, "sites": [["Rb", "8h", 0.204, 0.4047, 0], ["Au", "2a", 0, 0, 0], ["O", "8h", 0.0741, 0.7681, 0]], "relaxed_in": "r²SCAN", "starting_structure": "a calculated one from the Alexandria database"}, "values": {"mean_charges_e": {"Rb": 0.83, "Au": 1.09, "O": -1.1}, "mean_basin_volumes_Å3": {"Rb": 25.7, "Au": 22.0, "O": 16.2}}, "ground_state": {"method": "r²SCAN", "program": "our DFT code", "energy_above_hull_meV_per_atom": 54, "magnetic_order": "ferromagnetic", "kind_of_order_is_decided_in_this_method": false}, "notes_on_the_results": {"notes": ["The remaining notes are on the crystal's structure and ground state.", "The magnetic order is undecided, since the lowest states are too close to rank with confidence.", "The gap depends on the order: in r²SCAN and on the same k-points, another state, with opposed spins and no net moment, has a gap that is 0.11 eV wider.", "In r²SCAN, a gap as narrow as this crystal's is often half the real one, or less."]}, "run_times": {"this_property": ["Our DFT code, r²SCAN single point with Bader charges (9 atoms, 256 k-points, spin-polarised): 52 s on 4 vCPUs (Intel Xeon)."]}}